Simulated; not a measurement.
{"formula": "FrClF3", "space_group": "I4/mmm", "property": "band gap", "method": {"name": "HSE06, without phonons or spin–orbit coupling, but for the values that name the coupling", "program": "dft"}, "notes": ["HSE06's band edges were sought on its k-mesh, at points where the ground state's bands lie at or near their edges, and where its own levels pointed to a narrower gap. So a place that symmetry doesn't fix is usually taken from those bands, and is only rough.", "The change that spin–orbit coupling makes to the gap is from HSE06 made self-consistent with it.", "Coordinates of k are in the reciprocal axes of the conventional cell.", "The remaining notes are on the crystal's structure and ground state.", "Nearly all the compounds of Fr from which the hull is built are copies of like elements' compounds, so a missing competing phase is likelier than usual."], "values": {"band_gap_eV": 4.65, "gap_type": "indirect, but nearly direct", "valence_top_at": "zone-boundary point k = (0.5, 0, 0.5)", "conduction_bottom_at": "near k = (0.27, 0.25, 0.01)", "least_direct_gap_eV": 4.66, "least_direct_gap_at": "zone-boundary point k = (0.5, 0, 0.5)", "band_gap_with_spin_orbit_eV": 4.63, "least_direct_gap_with_spin_orbit_eV": 4.64}, "structure": {"cell": {"a": 6.724, "c": 9.473}, "sites": [["Fr", "4d", 0, 0.5, 0.25], ["Cl", "2a", 0, 0, 0], ["Cl", "2b", 0, 0, 0.5], ["F", "4e", 0, 0, 0.1978], ["F", "8h", 0.3086, 0.3086, 0]], "relaxed_in": "r²SCAN", "starting_structure": "a guess, made by putting other elements into another crystal's structure, with its cell estimated from like compounds, by learned potentials and a fit to DFT's volumes"}, "ground_state": {"method": "r²SCAN", "program": "dft", "energy_above_hull_meV_per_atom": 4, "band_gap_eV": 3.44, "band_gap_with_spin_orbit_eV": 3.42, "magnetic_order": "none"}, "notes_on_the_results": {"on_the_method": {"known_error": "In our tests on ten ionic halides to which it gave 4 to 6 eV, HSE06 was 1.1 to 2.6 eV narrower than the measured band gap."}}, "run_times": {"this_property": ["HSE06 single point with band energies, 2 runs (10 atoms): 8 s (16 k-points, bands at 2 k-points) and 12 s (3×3×3 k-mesh, bands at 5 k-points) on 16 vCPUs (Intel Xeon).", "HSE06+SOC single point with band energies (10 atoms, 16 k-points, bands at 2 k-points): 3.6 min on 32 vCPUs (Intel Xeon).", "Together these used 2.0 vCPU-hours."]}}